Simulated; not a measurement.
{"formula": "La2ScPd4Sb3", "space_group": "P-4m2", "property": "band gap", "method": {"name": "HSE06, without phonons or spin–orbit coupling, but for the values that name the coupling", "program": "dft", "known_error": "In our tests HSE06 closed several narrow gaps, of up to 0.3 eV, and an optical one of 0.75 eV. A zero can also be false where the real crystal has a lower symmetry."}, "structure": {"cell": {"a": 4.471, "c": 11.355}, "sites": [["La", "2g", 0, 0.5, 0.2741], ["Sc", "1a", 0, 0, 0], ["Pd", "1c", 0.5, 0.5, 0.5], ["Pd", "1d", 0, 0, 0.5], ["Pd", "2g", 0, 0.5, 0.8639], ["Sb", "1b", 0.5, 0.5, 0], ["Sb", "2g", 0, 0.5, 0.6331]], "relaxed_in": "r²SCAN", "starting_structure": "a calculated one from the Alexandria database"}, "values": {"band_gap_eV": 0.0, "band_gap_with_spin_orbit_eV": 0.0}, "ground_state": {"method": "r²SCAN", "program": "dft", "energy_above_hull_meV_per_atom": 113, "band_gap_eV": 0.0, "band_gap_with_spin_orbit_eV": 0.0, "magnetic_order": "none"}, "notes_on_the_results": {"notes": ["When HSE06 is made self-consistent with spin–orbit coupling, there is still no gap."]}, "run_times": {"this_property": ["HSE06 single point with band energies (10 atoms, 72 k-points, bands at 4 k-points): 75 s on 16 vCPUs (Intel Xeon).", "r²SCAN+SOC single point with band energies (10 atoms, 128 k-points, with a search for the band edges over many further k-points): 37 s on 16 vCPUs (Intel Xeon).", "HSE06+SOC single point with band energies (10 atoms, 72 k-points, bands at 2 k-points): 5.4 min on 32 vCPUs (Intel Xeon).", "Together these used 3.4 vCPU-hours."]}}